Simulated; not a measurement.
{"formula": "Sc5SnS4", "space_group": "I4/m", "property": "Mössbauer parameters", "of": {"nucleus": "119Sn"}, "method": {"name": "r²SCAN", "program": "our DFT code", "known_error": "In our tests its isomer shifts missed 27 measured ones by 0.12 mm/s on average, and its splittings were typically a quarter off, and too large for tin(II)."}, "notes": ["The parameters are for atoms at rest. Velocities are for the γ ray of 23.87 keV. The splitting has the sign of eQVzz, for the excited level's tabulated quadrupole moment Q of −132 mb (Stone, IAEA, INDC(NDS)-0833, 2021).", "The isomer shift is against CaSnO₃ or SnO₂, from the density at the nucleus by a straight line that is fitted to the measured shifts of 27 sites. How well it ranks similar crystals hasn't been tested.", "Spin–orbit coupling is left out, which can move the gradients at and beside Sn. In our tests it moved some heavy elements' by next to nothing, and Bi's in Bi₂Se₃ by over half."], "structure": {"cell": {"a": 8.464, "c": 5.385}, "sites": [["Sc", "2a", 0, 0, 0], ["Sc", "8h", 0.1873, 0.3959, 0], ["Sn", "2b", 0, 0, 0.5], ["S", "8h", 0.1037, 0.6989, 0]], "relaxed_in": "r²SCAN", "starting_structure": "a guess, made by putting other elements into a known structure and scaling its cell"}, "values": {"sites": {"Sn": {"isomer_shift_mm_per_s": 1.97, "quadrupole_splitting_mm_per_s": 0.06, "Vzz_1e21_V_per_m2": -0.74, "asymmetry": 0, "Vzz_axis": "along c (towards a neighbouring Sc)"}}}, "ground_state": {"method": "r²SCAN", "program": "our DFT code", "energy_above_hull_meV_per_atom": 95, "magnetic_order": "none"}, "repeats": [{"of": "a Mössbauer calculation", "report": ["Mössbauer parameters of ¹¹⁹Sn, by VASP in r²SCAN, for the crystal at rest and without moments. Every atom is held where it was in our DFT code's calculation of the quadrupole splitting.", "Sn: quadrupole splitting +0.11 mm/s, from Vzz = −1.28 along c (towards a neighbouring Sc) and η = 0 (a coarser mesh of k-points changes it by 0.01 mm/s).", "Vzz is in 10²¹ V/m², and the splitting is for Q = −132 mb.", "Spin–orbit coupling is left out, which can move the gradients at and beside Sn.", "By ABINIT in r²SCAN, with every atom held where it was in our DFT code's calculation, the isomer shift of ¹¹⁹Sn is +2.00 mm/s at Sn. ABINIT freezes the core electrons, so it has a straight-line calibration of its own, which misses 27 measured sites by 0.12 mm/s on average.", "ABINIT's shift is for our DFT code's structure, and comes from a line of its own, fitted to nearly the same measured crystals. The number of sites follows from the structure, which the repeat holds, so it isn't checked."]}], "notes_on_the_results": {"notes": ["At Sn, a coarser mesh of k-points changes the quadrupole splitting by 0.01 mm/s.", "By Löwdin's projections, Sn's valence shell holds 1.43 s and 3.51 p electrons, of which the p orbital along the axis of Vzz holds 1.15 electrons, and the two across it 1.18 each on average. These counts move charge from anions to cations, so they compare only between sites with like neighbours, and to about 0.03 electron. In our tests an imbalance of under 0.2 electron followed the gradient poorly. In a few test crystals an s electron was worth about +3.6 mm/s of shift, and a p electron −0.4."]}, "run_times": {"this_property": ["Our DFT code, r²SCAN single point with electric field gradients, 2 runs (10 atoms): 14 s (1,215 k-points) and 22 s (2,048 k-points) on 16 vCPUs.", "Our DFT code, r²SCAN single point (10 atoms, 500 k-points): 19 s on 4 vCPUs (AMD EPYC).", "Together these used 11 vCPU-minutes."]}}